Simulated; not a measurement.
{"formula": "Fe2As3Te", "space_group": "Pm", "property": "Bader charges", "method": {"name": "r²SCAN, with Bader's analysis of the density", "program": "our DFT code", "known_error": "In our tests on over 100 crystals, our DFT code's and VASP's mean charges of an element differed by 0.01 e in the median, and by about 0.3 e at most, in perchlorates, where our DFT code's match a calculation with all the electrons."}, "notes": ["Sites are numbered by element in the order of the structure's list, and are given only where an element's atoms differ by 0.05 e or more.", "A Bader charge is not an oxidation state: in a salt it's usually smaller, and in an alloy it also counts how the atoms share the space.", "Our own script averages the atoms' charges, and gives any maximum of the density on a bond between two like atoms of a non-metal or metalloid to those atoms.", "Electrons between the atoms, as in an electride, count as an atom's unless the density has a maximum there.", "The values leave out spin–orbit coupling.", "The remaining notes are on the crystal's structure and ground state.", "r²SCAN can give a metal moments that are too large, or that the real one lacks, and can choose the wrong order."], "values": {"mean_charges_e": {"Fe": 0.34, "As": -0.22, "Te": -0.03}, "charges_of_unlike_sites_e": {"As1": -0.24, "As2": -0.23, "As3": -0.18}, "mean_basin_volumes_Å3": {"Fe": 11.2, "As": 18.9, "Te": 22.6}}, "structure": {"cell": {"a": 5.226, "b": 3.201, "c": 6.077, "beta": 90.53}, "sites": [["Fe", "1a", 0, 0, 0], ["Fe", "1b", 0.4832, 0.5, 0.5137], ["As", "1a", 0.1732, 0, 0.3742], ["As", "1a", 0.8028, 0, 0.6398], ["As", "1b", 0.2836, 0.5, 0.8532], ["Te", "1b", 0.67, 0.5, 0.14]], "relaxed_in": "r²SCAN", "starting_structure": "a calculated one from the Open Quantum Materials Database"}, "ground_state": {"method": "r²SCAN", "program": "our DFT code", "energy_above_hull_meV_per_atom": 51, "magnetic_order": "ferrimagnetic"}, "notes_on_the_results": {"notes": ["The remaining notes are on the crystal's structure and ground state.", "Its opposed Fe moments are equal, as in an antiferromagnet, and it counts as ferrimagnetic only because no symmetry relates their sites."]}, "run_times": {"this_property": ["Our DFT code, r²SCAN single point with Bader charges (6 atoms, 840 k-points, spin-polarised): 58 s on 16 vCPUs (AMD EPYC)."]}}